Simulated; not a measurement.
{"formula": "ScZr2Ru5Si2", "space_group": "P4/mbm", "property": "optical response and colour of a metal", "method": {"name": "r²SCAN", "program": "dft", "known_error": "In our tests on 21 metals, its reflectance near 633 nm missed the measured one by 4 percentage points in the median, but by 19 to 28 in copper, TiN and AuAl₂, and in an earlier test by 38 in VN."}, "notes": ["The spectrum is that of independent particles, without local fields or spin–orbit coupling. The free electrons' damping isn't calculated, but taken as 0.1 eV. The transitions between bands are smeared by 0.1 eV, and their lifetimes, which would smooth peaks and dips, are left out.", "A reflectance is a flat surface's at normal incidence, and the colour is that of its mirror reflection in daylight. They and ε are means over polarisations. The film is free-standing and has that mean ε, and the sunlight is AM1.5G. The sphere is far smaller than the wavelength, and a value for a range is a mean over photon energy.", "The lowest plasmon is taken as the first energy at which ε₁ rises through zero with an ε₂ under 2, or under 5 if that zero is sharp. The strongest peak of energy loss can lie far higher. Over 8 eV ε₁ often grazes zero, so the plasmon can be many eV wide, and another zero could have counted. Its energy hasn't been tested against measurement."], "structure": {"cell": {"a": 9.793, "c": 3.248}, "sites": [["Sc", "2a", 0, 0, 0], ["Zr", "4g", 0.174, 0.674, 0], ["Ru", "2c", 0, 0.5, 0.5], ["Ru", "8j", 0.069, 0.2128, 0.5], ["Si", "4g", 0.3733, 0.8733, 0]], "relaxed_in": "r²SCAN", "starting_structure": "a calculated one from the Alexandria database"}, "values": {"unscreened_plasma_energy_of_free_electrons_eV": 2.37, "polarisation_of_plasmon_and_onset": "none, as they are those of the mean ε", "lowest_plasmon_eV": 20.49, "interband_onset_eV": null, "reflectance_percent": {"450 nm": 51, "550 nm": 53, "633 nm": 55, "650 nm": 54}, "permittivity_at_633_nm": {"ε1": 11, "ε2": 25}, "interband_ε2": {"0.5 eV": 41, "0.75 eV": 15, "1 eV": 17, "1.25 eV": 22, "1.5 eV": 27, "2 eV": 25, "3 eV": 19, "5 eV": 14}, "colour_CIELAB": {"L*": 78, "a*": 1, "b*": 3, "C*": 3}, "sunlight_absorbed_by_an_opaque_piece_percent": 48, "daylight_through_a_10_nm_film_percent": 19, "width_of_hyperbolic_range_eV": 0.0, "absorption_of_a_small_sphere_in_water_um2_per_um3": {"400 to 700 nm": 10, "700 to 1350 nm": 3.3}, "mean_interband_ε2_from_800_to_2500_nm": 22}, "ground_state": {"method": "r²SCAN", "program": "dft", "energy_above_hull_meV_per_atom": 11, "magnetic_order": "none"}, "notes_on_the_results": {"notes": ["The free electrons' plasma energy is 2.37 eV (2.3 across c and 2.5 along c). The mean ε₁ first rises through zero at 0.66 eV, but with an ε₂ of 19 that is too damped to count as a plasmon. The lowest zero that is sharp, or has little loss, is the plasmon at 20.49 eV.", "Up to 8 eV, the mean ε₂ of the transitions between bands has a local peak of 27 at 1.5 eV. It is already over 1 at 0.3 eV, the lowest energy that is looked at, so no onset is given. A clear window, in which it stays under 1 just above the plasmon, is looked for only where the plasmon lies under 5 eV.", "At 633 nm, by axis, ε is 19 + 22i across c and −2.9 + 31i along c. Depending on the polarisation, it reflects 51% across c and 62% along c, a contrast of 11 points.", "The absorption of a small sphere of it in water has no strong, clear peak between 0.5 and 5 eV, but rises to 38 μm² per μm³ by 5 eV. The sphere's plasmon needs ε₁ near −3.5 and a small ε₂.", "From 3.92 eV to 4.69 eV, ε₁ is negative for one polarisation and positive for another, and that is the widest of several such stretches. But to count as hyperbolic it has to be larger in size than ε₂ in both, and no such range is 0.05 eV wide. Within that stretch it comes nearest at 4.40 eV, where ε is −1.1 + 14i across c and 4.0 + 16i along c."]}, "run_times": {"this_property": ["r²SCAN single point with independent-particle optics (20 atoms, 224 k-points, 112-point k-mesh for the optics, 298 bands, k·p interpolation between the k-points): 4.3 min on 4 vCPUs (Intel Xeon)."]}}